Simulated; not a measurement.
{"formula": "LaPt2B", "space_group": "P6_222", "property": "optical response and colour of a metal", "method": {"name": "r²SCAN", "program": "dft", "known_error": "In our tests on 21 metals, its reflectance near 633 nm missed the measured one by 4 percentage points in the median, but by 19 to 28 in copper, TiN and AuAl₂, and in an earlier test by 38 in VN."}, "notes": ["The spectrum is that of independent particles, without local fields or spin–orbit coupling. The free electrons' damping isn't calculated, but taken as 0.1 eV. The transitions between bands are smeared by 0.1 eV, and their lifetimes, which would smooth peaks and dips, are left out.", "A reflectance is a flat surface's at normal incidence, and the colour is that of its mirror reflection in daylight. They and ε are means over polarisations. The film is free-standing and has that mean ε, and the sunlight is AM1.5G. The sphere is far smaller than the wavelength, and a value for a range is a mean over photon energy.", "r²SCAN misplaces the f levels of La, so the transitions from or to them are unreliable.", "The lowest plasmon is taken as the first energy at which ε₁ rises through zero with an ε₂ under 2, or under 5 if that zero is sharp. The strongest peak of energy loss can lie far higher. Over 8 eV ε₁ often grazes zero, so the plasmon can be many eV wide, and another zero could have counted. Its energy hasn't been tested against measurement."], "values": {"unscreened_plasma_energy_of_free_electrons_eV": 2.72, "least_unscreened_plasma_energy_over_polarisations_eV": 2.45, "polarisation_of_plasmon_and_onset": "along c", "lowest_plasmon_eV": 11.86, "interband_onset_eV": null, "reflectance_percent": {"450 nm": 43, "550 nm": 46, "633 nm": 49, "650 nm": 52}, "permittivity_at_633_nm": {"ε1": 0.06, "ε2": 15}, "interband_ε2": {"0.5 eV": 32, "0.75 eV": 37, "1 eV": 34, "1.25 eV": 30, "1.5 eV": 23, "2 eV": 14, "3 eV": 12, "5 eV": 9.4}, "colour_CIELAB": {"L*": 74, "a*": -2, "b*": 4, "C*": 4}, "sunlight_absorbed_by_an_opaque_piece_percent": 48, "daylight_through_a_10_nm_film_percent": 29, "width_of_hyperbolic_range_eV": 0.0, "absorption_of_a_small_sphere_in_water_um2_per_um3": {"400 to 700 nm": 15, "700 to 1350 nm": 4.9}, "mean_interband_ε2_from_800_to_2500_nm": 32}, "structure": {"cell": {"a": 5.553, "c": 7.978}, "sites": [["La", "3c", 0.5, 0, 0], ["Pt", "6i", 0.1544, 0.3088, 0], ["B", "3d", 0.5, 0, 0.5]], "relaxed_in": "r²SCAN", "starting_structure": "a measured one from the Crystallography Open Database"}, "ground_state": {"method": "r²SCAN", "program": "dft", "energy_above_hull_meV_per_atom": 0, "magnetic_order": "none"}, "notes_on_the_results": {"notes": ["The free electrons' plasma energy is 2.72 eV (2.5 across c and 3.2 along c). The plasmon is given for light polarised along c, where the crystal conducts best. That polarisation's ε₁ first rises through zero at 0.45 eV, but with an ε₂ of 59 that is too damped to count as a plasmon. The lowest zero that is sharp, or has little loss, is the plasmon at 11.86 eV.", "For light polarised along c, the ε₂ of the transitions between bands is already over 1 at 0.3 eV, the lowest energy that is looked at, so no onset is given. A clear window, in which it stays under 1 just above the plasmon, is looked for only where the plasmon lies under 5 eV.", "At 633 nm, by axis, ε is −0.49 + 17i across c and 1.1 + 12i along c. Depending on the polarisation, it reflects 52% across c and 44% along c, a contrast of 8 points.", "The absorption of a small sphere of it in water has no strong, clear peak between 0.5 and 5 eV, but rises to 51 μm² per μm³ by 5 eV. The sphere's plasmon needs ε₁ near −3.5 and a small ε₂.", "From 0.88 eV to 1.64 eV, ε₁ is negative for one polarisation and positive for another, and that is the widest of several such stretches. But to count as hyperbolic it has to be larger in size than ε₂ in both, and no such range is 0.05 eV wide. Within that stretch it comes nearest at 1.50 eV, where ε is 8.2 + 26i across c and −5.7 + 17i along c."]}, "run_times": {"this_property": ["r²SCAN single point with independent-particle optics (12 atoms, 384 k-points, 129 empty bands): 37 min on 4 vCPUs (AMD EPYC)."]}}